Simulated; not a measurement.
{"formula": "WFeNiIr", "space_group": "I-4m2", "property": "orbital make-up of the electronic states", "method": {"name": "r²SCAN, with Löwdin's projections of the states", "program": "our DFT code", "known_error": "In our tests on 61 crystals, our DFT code and VASP agreed within 0.05 eV on a centre and 1 point on a share nine times in ten, but another choice of orbitals often changes a share by 10 to 60% of itself, and typically moves a centre by 0.1 eV, or by 0.3 for an early metal's d and 0.7 for a metal's p."}, "notes": ["Our DFT code projects the states on free atoms' orbitals, made orthogonal by Löwdin's method, and our own script averages over energy, so counts and shares are approximate.", "A shell's centre is the mean energy of the middle 80% of its filled states, over all its element's atoms, and its marks are the means around their 10% and 90% points. Its count includes its share of the bonds, so a formally empty shell has one too.", "Energies are from the Fermi level, and states are counted down to −12 eV, or −17 for W 5d. A shell may have gaps between its marks, so its centre is a mean and needn't be a level. Weight in a distant band can pull a mark far out, and the centre too.", "Densities of states are of both spins, and are converged to about 5%, except beside narrow peaks and in dips. Those at the Fermi level are averaged over about 0.1 eV, so beside a steep edge they take in its tail.", "The rest of the states lies in shells that aren't named, such as most elements' outer s, or in no orbital, as between the atoms. Most metals' empty p shells aren't projected on, so their neighbours' counts and shares take in part of that weight.", "These states are calculated without spin–orbit coupling, which would split Ir 5d and W 5d.", "The remaining notes are on the crystal's structure and ground state.", "r²SCAN puts the magnetic metals Cr, Fe and Co too low in energy beside many of their compounds, so one that has been made can seem unstable, most of all where that element is among its competing phases.", "r²SCAN can give a metal moments that are too large, or that the real one lacks, and can choose the wrong order."], "structure": {"cell": {"a": 3.723, "c": 7.53}, "sites": [["W", "2a", 0, 0, 0], ["Fe", "2b", 0, 0, 0.5], ["Ni", "2c", 0, 0.5, 0.25], ["Ir", "2d", 0, 0.5, 0.75]], "relaxed_in": "r²SCAN", "starting_structure": "a calculated one from the Alexandria database"}, "values": {"filled_shells": {"W 5d": {"electrons_per_atom": 5.0, "centre_eV": -3.56, "lower_mark_eV": -6.1, "upper_mark_eV": -0.9}, "Fe 3d": {"electrons_per_atom": 6.6, "centre_eV": -3.1, "lower_mark_eV": -5.4, "upper_mark_eV": -0.9}, "Ni 3d": {"electrons_per_atom": 8.8, "centre_eV": -2.4, "lower_mark_eV": -4.5, "upper_mark_eV": -1.2}, "Ir 5d": {"electrons_per_atom": 7.9, "centre_eV": -3.96, "lower_mark_eV": -6.0, "upper_mark_eV": -1.4}}, "states_at_the_fermi_level_per_eV_per_atom": 0.48, "mean_states_per_eV_per_atom_in_ranges_from_the_fermi_level": {"−1.5 to 0 eV": 0.87, "−0.3 to 0 eV": 0.5, "0 to 0.3 eV": 0.44, "0 to 1.5 eV": 0.86}, "shares_at_the_fermi_level_percent": {"W 5d": 31, "Fe 3d": 28, "Ni 3d": 17, "Ir 5d": 14, "the rest": 10}, "states_at_the_fermi_level_per_eV_per_atom_of_its_element": {"W 5d": 0.6, "Fe 3d": 0.53, "Ni 3d": 0.32, "Ir 5d": 0.27}}, "ground_state": {"method": "r²SCAN", "program": "our DFT code", "energy_above_hull_meV_per_atom": 64, "magnetic_order": "ferromagnetic"}, "notes_on_the_results": {"notes": ["Within 1.5 eV of the Fermi level the density of states, per eV and atom and averaged over about 0.1 eV, is highest (1.57) at −1.35 eV. Within 1.5 eV of the Fermi level it is lowest (0.43) at +0.25 eV."]}, "run_times": {"this_property": ["Our DFT code, r²SCAN single point with density of states (4 atoms, 11×11×11 k-mesh, 20×20×20 k-mesh for the density of states, spin-polarised): 37 s on 16 vCPUs (AMD EPYC)."]}}